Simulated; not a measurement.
{"formula": "Ag2O3", "space_group": "Fdd2", "property": "band gap", "method": {"name": "HSE06, without phonons or spin–orbit coupling, but for the values that name the coupling", "program": "dft", "known_error": "In our one test on a compound with trivalent Cu, Ag or Au, the mixed-valent AgO, HSE06's gap was a few tenths of an eV narrower than the measured one, though it often overstates other metals' gaps between d levels."}, "notes": ["HSE06's band edges were sought on its k-mesh, at points where the ground state's bands lie at or near their edges, and where its own levels pointed to a narrower gap. So a place that symmetry doesn't fix is usually taken from those bands, and is only rough.", "Coordinates of k are in the reciprocal axes of the conventional cell."], "structure": {"cell": {"a": 10.497, "b": 12.904, "c": 3.694}, "sites": [["Ag", "16b", 0.1175, 0.2035, 0], ["O", "8a", 0, 0, 0.0864], ["O", "16b", 0.0173, 0.3323, 0.1198]], "relaxed_in": "r²SCAN", "starting_structure": "a measured one from the Crystallography Open Database"}, "values": {"band_gap_eV": 1.75, "gap_type": "indirect", "valence_top_at": "near k = (0.43, 0, 0)", "conduction_bottom_at": "near k = (1, 0.63, 0.25)", "least_direct_gap_eV": 1.96, "least_direct_gap_at": "near k = (1, 0.63, 0.25)", "band_gap_with_spin_orbit_eV": 1.74}, "ground_state": {"method": "r²SCAN", "program": "dft", "energy_above_hull_meV_per_atom": 86, "band_gap_eV": 0.71, "magnetic_order": "none"}, "notes_on_the_results": {"notes": ["The gap with spin–orbit coupling is HSE06's, less the 0.01 eV that the coupling takes from the gap in r²SCAN on this structure.", "In hindsight, the test on AgO probably shows no error of HSE06's."]}, "run_times": {"this_property": ["HSE06 single point with band energies (10 atoms, 192 k-points, bands at 5 k-points): 2.1 min on 16 vCPUs (AMD EPYC).", "r²SCAN+SOC single point with band energies (10 atoms, 160 k-points, with a search for the band edges): 58 s on 16 vCPUs (AMD EPYC).", "Together these used 49 vCPU-minutes.", "Of these, the runs added for a study of the band edges with spin–orbit coupling used 15 vCPU-minutes."]}}